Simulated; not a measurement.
{"formula": "In2ThCl6", "space_group": "P2_1/c", "property": "orbital make-up of the electronic states", "method": {"name": "r²SCAN+rVV10, with Löwdin's projections of the states", "program": "our DFT code", "known_error": "In our tests on 61 crystals, our DFT code and VASP agreed within 0.05 eV on a centre and 1 point on a share nine times in ten, but another choice of orbitals often changes a share by 10 to 60% of itself, and typically moves a centre by 0.1 eV, or by 0.3 for an early metal's d and 0.7 for a metal's p."}, "notes": ["Our DFT code projects the states on free atoms' orbitals, made orthogonal by Löwdin's method, and our own script averages over energy, so counts and shares are approximate.", "A shell's centre is the mean energy of the middle 80% of its filled states, over all its element's atoms, and its marks are the means around their 10% and 90% points. Its count includes its share of the bonds, so a formally empty shell has one too.", "Energies are from the valence-band top, and states are counted down to −12 eV, or −17 for In 5s, In 5p, Th 6d and Cl 3p. A shell may have gaps between its marks, so its centre is a mean and needn't be a level. Weight in a distant band can pull a mark far out, and the centre too.", "The shares of the highest filled and the lowest empty state are means over any states that are degenerate with them. Those within 0.3 eV can differ, since a flatter band nearby can outweigh that state.", "In reality the 5f states of Th are much changed by spin–orbit coupling and by correlation, which are left out, so their figures are only a rough guide.", "The rest of the states lies in shells that aren't named, such as most elements' outer s, or in no orbital, as between the atoms. Most metals' empty p shells aren't projected on, so their neighbours' counts and shares take in part of that weight.", "The d shell of Th is wide enough to take in part of the neighbours' states, so its weight in the filled states can be too high.", "The f shell of Th is empty in the free atom, so its count is mixed in from other states, and its weight in the filled states depends much on the projection.", "r²SCAN puts the empty f levels of Th too low, so their share of the lowest empty states can be too high.", "These states are calculated without spin–orbit coupling, which would split In 5p, Th 5f and Th 6d.", "The remaining notes are on the crystal's structure and ground state.", "The gap of a halide in r²SCAN+rVV10 is typically 25 to 35% too narrow, by our tests."], "caution": "The crystal's structure or ground state is in some doubt; see the notes after the results.", "values": {"filled_shells": {"In 5s": {"electrons_per_atom": 1.9, "centre_eV": -1.71, "lower_mark_eV": -4.3, "upper_mark_eV": -0.1}, "In 5p": {"electrons_per_atom": 0.7, "centre_eV": null, "lower_mark_eV": null, "upper_mark_eV": -1.9}, "Th 6d": {"electrons_per_atom": 2.0, "centre_eV": null, "lower_mark_eV": null, "upper_mark_eV": -2.4}, "Th 5f": {"electrons_per_atom": 0.6, "centre_eV": -2.17, "lower_mark_eV": -3.0, "upper_mark_eV": -1.4}, "Cl 3p": {"electrons_per_atom": 5.3, "centre_eV": -2.51, "lower_mark_eV": -3.7, "upper_mark_eV": -1.6}}, "shares_within_0.3_eV_of_the_valence_band_top_percent": {"In 5s": 58, "Cl 3p": 37, "Th 6d": 2, "In 5p": 1, "Th 5f": 1, "the rest": 1}, "shares_within_0.3_eV_of_the_conduction_band_bottom_percent": {"Th 5f": 75, "In 5p": 17, "Th 6d": 3, "Cl 3p": 2, "the rest": 3}, "shares_of_the_highest_filled_state_percent": {"In 5s": 60, "Cl 3p": 36, "Th 5f": 1, "Th 6d": 1, "In 5p": 1, "the rest": 1}, "shares_of_the_lowest_empty_state_percent": {"Th 5f": 76, "In 5p": 19, "Cl 3p": 2, "the rest": 3}}, "structure": {"cell": {"a": 7.056, "b": 8.368, "c": 11.675, "beta": 123.93}, "sites": [["In", "4e", 0.2699, 0.0889, 0.7424], ["Th", "2a", 0, 0, 0], ["Cl", "4e", 0.1497, 0.0379, 0.2662], ["Cl", "4e", 0.2292, 0.7768, 0.5604], ["Cl", "4e", 0.3662, 0.1584, 0.0409]], "relaxed_in": "r²SCAN+rVV10", "starting_structure": "a calculated one from the Alexandria database"}, "ground_state": {"method": "r²SCAN+rVV10", "program": "our DFT code", "energy_above_hull_meV_per_atom": 61, "magnetic_order": "none"}, "notes_on_the_results": {"notes": ["Part of In 5p lies far down, among the s bands, which pull its lower mark down to −14.5 eV, and can pull its centre too, which comes out at −4.50 eV, so neither is given as a value.", "Part of Th 6d lies far down, among the s bands, which pull its lower mark down to −14.8 eV, and can pull its centre too, which comes out at −5.06 eV, so neither is given as a value.", "The remaining notes are on the crystal's structure and ground state.", "The crystal's relaxation moved far from the starting structure.", "The crystal lies 61 meV per atom above another structure of this formula, one built by analogy with a form of In₂ThBr₆, in space group C2/c."]}, "run_times": {"this_property": ["Our DFT code, r²SCAN+rVV10 single point with density of states (18 atoms, 36 k-points, 336-point k-mesh for the density of states): 29 s on 16 vCPUs (AMD EPYC)."]}}